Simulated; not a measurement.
{"formula": "Sr7Sb3O2", "space_group": "I4/mmm", "property": "relaxed structure and formation energy", "method": {"name": "r²SCAN+rVV10", "program": "dft"}, "notes": ["A learned potential took the relaxation's first steps, and DFT finished it. No distortion of lower symmetry was looked for, except any that an order of spins or orbitals brings, so the crystal may be unstable against one.", "The values with spin–orbit coupling rest on a further run, with no atom moved. All the others leave it out.", "The hull is built from a list of measured and predicted phases of these elements, in the same method. Most of those were relaxed by a learned potential and then loosely by DFT, which in a few left the potential's cell as it was.", "The states at the Fermi level are averaged over about 0.1 eV.", "A label such as Sr1 counts that element's sites, in the structure's order.", "The formation energy is relative to fcc Sr (ferromagnetic in r²SCAN+rVV10, unlike the real metal; the moments lower that metal by about 8 meV per Sr atom), rhombohedral Sb and O₂ molecules.", "Our list of phases has no other structure of this formula, so none was compared."], "values": {"formation_energy_eV_per_atom": -1.815, "energy_above_hull_meV_per_atom": 53, "cohesive_energy_eV_per_atom": 4.12, "band_gap_eV": 0.0, "states_at_fermi_level_per_eV_per_atom": 0.29, "unenhanced_sommerfeld_coefficient_mJ_per_K2_per_mol_of_atoms": 0.69, "density_g_per_cm3": 4.88, "volume_Å3_per_atom": 28.66, "magnetic_order": "none", "formation_energy_with_spin_orbit_eV_per_atom": -1.814, "band_gap_with_spin_orbit_eV": 0.0, "states_at_fermi_level_with_spin_orbit_per_eV_per_atom": 0.29, "dimensions_of_bonding": 3, "is_polar": false, "nearest_neighbours_Å": {"Sr–O": 2.5, "Sr–Sb": 3.32}, "neighbours": {"Sr1": "2 O at 2.52 Å (180° apart) and 4 Sb at 3.54 Å", "Sr2": "1 O at 2.99 Å and 5 Sb (1 at 3.32 and 4 at 3.59 Å)", "Sr3": "2 O at 2.50 Å (177° apart), 4 Sb (2 at 3.41 and 2 at 3.60 Å) and 6 Sr (4 at 3.54 and 2 at 3.60 Å)", "Sb1": "12 Sr (4 at 3.54 and 8 at 3.60 Å) [cuboctahedron]", "Sb2": "9 Sr (1 at 3.32, 4 at 3.41 and 4 at 3.59 Å)", "O": "6 Sr (4 at 2.50, 1 at 2.52 and 1 at 2.99 Å) [OSr₆ octahedron, uneven bonds]"}, "lowest_mixture_of_other_formulas": [{"formula": "Sr4Sb2O", "space_group": "I4/mmm", "share_of_atoms": 0.875, "formation_energy_eV_per_atom": -1.845, "structure_is_from": "the Materials Project"}, {"formula": "SrO", "space_group": "Fm-3m", "share_of_atoms": 0.083, "formation_energy_eV_per_atom": -3.043, "structure_is_from": "the Materials Project"}, {"formula": "Sr", "share_of_atoms": 0.042}], "energy_above_that_mixture_meV_per_atom": 53}, "structure": {"cell": {"a": 5.004, "c": 27.47}, "sites": [["Sr", "2a", 0, 0, 0], ["Sr", "4e", 0, 0, 0.2004], ["Sr", "8g", 0, 0.5, 0.0945], ["Sb", "2b", 0, 0, 0.5], ["Sb", "4e", 0, 0, 0.3212], ["O", "4e", 0, 0, 0.0917]], "relaxed_in": "r²SCAN+rVV10", "before_relaxation": {"source": "a calculated one from the Alexandria database", "space_group": "I4/mmm", "cell": {"a": 5.038, "c": 28.198}, "sites": [["Sr", "2a", 0, 0, 0], ["Sr", "4e", 0, 0, 0.2025], ["Sr", "8g", 0, 0.5, 0.0952], ["Sb", "2b", 0, 0, 0.5], ["Sb", "4e", 0, 0, 0.3213], ["O", "4e", 0, 0, 0.0895]]}}, "notes_on_the_results": {"notes": ["The relaxed crystal is itself among the listed phases, one from Alexandria.", "No moments survive from a start with parallel spins."], "on_the_method": {"known_error": "On compounds with a large volume per atom in our tests, it missed measured formation enthalpies by 0.06 eV per atom and volumes by 1.7% on average. Its competing phases and elements may have used any of our builds. Put on one zero, their energies agreed within 0.13 meV per atom in nine of ten, but about one magnetic run in fifty ended in another state."}}, "run_times": {"relaxation_and_ground_state": ["The learned potential PET-MAD, first guess at the structure, which DFT may not use (12 atoms): 12 s on 4 vCPUs (AMD EPYC).", "r²SCAN+rVV10 single point, 4 runs (12 atoms): from 10 s (100 k-points, light settings) to 24 s (25 k-points, spin-polarised) on 4 vCPUs (AMD EPYC), summing to 68 s.", "r²SCAN+rVV10 relaxation (12 atoms, 128 k-points, 6 steps): 13 s on 16 vCPUs (AMD EPYC).", "r²SCAN+rVV10 single point with band energies (12 atoms, 128 k-points, bands at 91 k-points): 15 s on 16 vCPUs (AMD EPYC).", "r²SCAN+rVV10 single point with density of states (12 atoms, 64 k-points, 512-point k-mesh for the density of states): 10 s on 16 vCPUs (AMD EPYC).", "r²SCAN+rVV10+SOC single point with density of states (12 atoms, 64 k-points, 512-point k-mesh for the density of states): 29 s on 16 vCPUs (AMD EPYC).", "Together these used 23 vCPU-minutes."]}}